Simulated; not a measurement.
{"formula": "LiInZrS4", "space_group": "Imma", "property": "Bader charges", "method": {"name": "r²SCAN, with Bader's analysis of the density", "program": "our DFT code", "known_error": "In our tests on over 100 crystals, our DFT code's and VASP's mean charges of an element differed by 0.01 e in the median, and by about 0.3 e at most, in perchlorates, where our DFT code's match a calculation with all the electrons."}, "notes": ["Sites are numbered by element in the order of the structure's list, and are given only where an element's atoms differ by 0.05 e or more.", "A Bader charge is not an oxidation state: in a salt it's usually smaller, and in an alloy it also counts how the atoms share the space.", "Our own script averages the atoms' charges, and gives any maximum of the density on a bond between two like atoms of a non-metal or metalloid to those atoms.", "The remaining notes are on the crystal's structure and ground state.", "The gap in r²SCAN is typically 20 to 30% too narrow, by our tests."], "structure": {"cell": {"a": 7.483, "b": 7.553, "c": 10.925}, "sites": [["Li", "4e", 0, 0.25, 0.6202], ["In", "4a", 0, 0, 0], ["Zr", "4c", 0.25, 0.25, 0.25], ["S", "8h", 0, 0.0161, 0.2498], ["S", "8i", 0.2371, 0.25, 0.0121]], "relaxed_in": "r²SCAN", "starting_structure": "a calculated one from the Alexandria database"}, "values": {"mean_charges_e": {"Li": 0.89, "In": 1.46, "Zr": 2.25, "S": -1.15}, "charges_of_unlike_sites_e": {"S1": -1.2, "S2": -1.11}, "mean_basin_volumes_Å3": {"Li": 3.8, "In": 15.1, "Zr": 12.4, "S": 30.7}}, "ground_state": {"method": "r²SCAN", "program": "our DFT code", "energy_above_hull_meV_per_atom": 26, "magnetic_order": "none"}, "run_times": {"this_property": ["Our DFT code, r²SCAN single point with Bader charges (14 atoms, 5×5×5 k-mesh): 20 s on 4 vCPUs (Intel Xeon)."]}}